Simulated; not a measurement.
{"formula": "InP", "space_group": "F-43m", "property": "surface energy and band edges", "of": {"face": "(3 1 1)", "terminations": ["In, with P at 0.44 Å beneath it as cut", "P, with In at 0.44 Å beneath it as cut"]}, "method": {"name": "r²SCAN+rVV10 on a slab", "program": "dft"}, "notes": ["The cut breaks 10.4 In–P (2.55 Å) bonds per nm², for the two new faces together.", "The slab's two sides differ, so its energy and stress are their means, and any pair of numbers is in the order of the terminations.", "The slab is bare and stoichiometric. A learned potential (PET-OMat) chose its cut."], "caution": "Some of these results are doubtful; see the notes after them.", "values": {"mean_surface_energy_J_per_m2": null, "ionisation_energy_eV": null, "electron_affinity_eV": null}, "structure": {"cell": {"a": 5.886}, "sites": [["In", "4a", 0, 0, 0], ["P", "4c", 0.25, 0.25, 0.25]], "relaxed_in": "r²SCAN+rVV10", "starting_structure": "a measured one from the Crystallography Open Database", "slab": {"atoms": 48, "thickness_A": 21.3, "surface_cell": {"a": 7.21, "b": 8.32, "gamma": 73.2}}}, "measured": ["The measured ionisation energy is 5.69 eV, on the (110) face, from the photoelectric threshold, on a single crystal's cleaved (110) face (Fischer, Physical Review, 1966).", "The measured electron affinity is 4.4 eV, on the (110) face, from the photoelectric threshold, on a single crystal's cleaved (110) face (Fischer, Physical Review, 1966).", "A measured value depends on the face, and on how clean and flat the surface was."], "ground_state": {"method": "r²SCAN+rVV10", "program": "dft", "energy_above_hull_meV_per_atom": 0, "magnetic_order": "none"}, "notes_on_the_results": {"notes": ["As cut, the slab has an electric field inside, from a polar cut or from charge that passes between its sides, and it wasn't relaxed. Another termination of this face needn't have one. Such a field tilts a slab's levels, and makes its energy depend on its thickness. So its figures are unreliable, and none is given as a value.", "The remaining notes are on the crystal's structure and ground state.", "At its size, the gap in r²SCAN+rVV10 is typically 20 to 40% too narrow, by our tests, and can be under half the real one."], "on_the_method": {"known_error": "None applies, since it gives no value."}}, "run_times": {"this_property": ["The learned potential PET-OMat, first guess at the structure, which DFT may not use (2 atoms): 8 s on 4 vCPUs (AMD EPYC).", "The learned potential PET-OMat, screening and relaxations of candidate slabs, 4 runs (at most 128 atoms): from 22 s (1 face) to 74 s (7 faces) on 16 vCPUs (AMD EPYC), summing to 2.6 min.", "r²SCAN+rVV10 relaxation in a fixed cell (14 atoms, 12 k-points, cell with vacuum, 3 steps): 98 s on 4 vCPUs (Intel Xeon).", "r²SCAN+rVV10 relaxation in a fixed cell, 3 runs (cell with vacuum): from 46 s (20 atoms, 12 k-points, 4 steps) to 2.4 min (28 atoms, 9 k-points, 5 steps) on 16 vCPUs, summing to 5.2 min.", "r²SCAN+rVV10 single point, 10 runs: from 5 s (2 atoms, 240 k-points) to 88 s (4 atoms, 2,080 k-points) on 4 vCPUs (Intel Xeon), summing to 6.8 min.", "r²SCAN+rVV10 single point, 6 runs: from 32 s (4 atoms, 2,072 k-points) to 5.3 min (48 atoms, 56 k-points, cell with vacuum) on 16 vCPUs, summing to 13 min.", "r²SCAN+rVV10 single point with band energies, 2 runs (cell with vacuum): 55 s (20 atoms, 20 k-points, bands at 33 k-points) and 98 s (28 atoms, 16 k-points, bands at 28 k-points) on 16 vCPUs (Intel Xeon).", "r²SCAN+rVV10 single point with band energies, 2 runs (2 atoms, bands at 1 k-point): 3 s (7×7×7 k-mesh) and 3 s (5×5×5 k-mesh) on 4 vCPUs (Intel Xeon).", "HSE06 single point with band energies (2 atoms, 7×7×7 k-mesh, bands at 2 k-points): 27 s on 16 vCPUs (Intel Xeon).", "HSE06 single point, 2 runs (9 k-points, cell with vacuum): 83 s (14 atoms) and 2.8 min (20 atoms) on 16 vCPUs (Intel Xeon).", "Together these used 8.2 vCPU-hours.", "These runs were for 4 cuts of its faces together."]}}